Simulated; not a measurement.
{"formula": "La3NiPt3", "space_group": "Imm2", "property": "optical response and colour of a metal", "method": {"name": "r²SCAN", "program": "dft", "known_error": "In our tests on 21 metals, its reflectance near 633 nm missed the measured one by 4 percentage points in the median, but by 19 to 28 in copper, TiN and AuAl₂, and in an earlier test by 38 in VN."}, "notes": ["The spectrum is that of independent particles, without local fields or spin–orbit coupling. The free electrons' damping isn't calculated, but taken as 0.1 eV. The transitions between bands are smeared by 0.1 eV, and their lifetimes, which would smooth peaks and dips, are left out.", "A reflectance is a flat surface's at normal incidence, and the colour is that of its mirror reflection in daylight. They and ε are means over polarisations. The film is free-standing and has that mean ε, and the sunlight is AM1.5G. The sphere is far smaller than the wavelength, and a value for a range is a mean over photon energy.", "r²SCAN misplaces the f levels of La, so the transitions from or to them are unreliable.", "The lowest plasmon is taken as the first energy at which ε₁ rises through zero with an ε₂ under 2, or under 5 if that zero is sharp. The strongest peak of energy loss can lie far higher. Over 8 eV ε₁ often grazes zero, so the plasmon can be many eV wide, and another zero could have counted. Its energy hasn't been tested against measurement."], "structure": {"cell": {"a": 4.086, "b": 4.326, "c": 18.67}, "sites": [["La", "2a", 0, 0, 0], ["La", "2a", 0, 0, 0.3638], ["La", "2b", 0, 0.5, 0.1817], ["Ni", "2b", 0, 0.5, 0.6089], ["Pt", "2a", 0, 0, 0.5366], ["Pt", "2a", 0, 0, 0.8371], ["Pt", "2b", 0, 0.5, 0.7386]], "relaxed_in": "r²SCAN", "starting_structure": "a calculated one from the Alexandria database"}, "values": {"unscreened_plasma_energy_of_free_electrons_eV": 3.38, "least_unscreened_plasma_energy_over_polarisations_eV": 2.41, "polarisation_of_plasmon_and_onset": "along b", "lowest_plasmon_eV": 11.24, "interband_onset_eV": null, "reflectance_percent": {"450 nm": 49, "550 nm": 46, "633 nm": 50, "650 nm": 51}, "permittivity_at_633_nm": {"ε1": 1.2, "ε2": 17}, "interband_ε2": {"0.5 eV": 53, "0.75 eV": 40, "1 eV": 22, "1.25 eV": 18, "1.5 eV": 20, "2 eV": 17, "3 eV": 15, "5 eV": 7.9}, "colour_CIELAB": {"L*": 74, "a*": 2, "b*": -1, "C*": 3}, "sunlight_absorbed_by_an_opaque_piece_percent": 46, "daylight_through_a_10_nm_film_percent": 28, "width_of_hyperbolic_range_eV": 0.0, "absorption_of_a_small_sphere_in_water_um2_per_um3": {"400 to 700 nm": 15, "700 to 1350 nm": 6.6}, "mean_interband_ε2_from_800_to_2500_nm": 28}, "ground_state": {"method": "r²SCAN", "program": "dft", "energy_above_hull_meV_per_atom": 66, "magnetic_order": "none"}, "notes_on_the_results": {"notes": ["The free electrons' plasma energy is 3.38 eV (3.7 along a, 3.9 along b and 2.4 along c). The plasmon is given for light polarised along b, where the crystal conducts best. That polarisation's ε₁ first rises through zero at 1.23 eV, but with an ε₂ of 21 that is too damped to count as a plasmon. The lowest zero that is sharp, or has little loss, is the plasmon at 11.24 eV.", "For light polarised along b, the ε₂ of the transitions between bands is already over 1 at 0.3 eV, the lowest energy that is looked at, so no onset is given. A clear window, in which it stays under 1 just above the plasmon, is looked for only where the plasmon lies under 5 eV.", "At 633 nm, depending on the polarisation, it reflects 46% along a, 52% along b and 52% along c, a contrast of 6 points.", "The absorption of a small sphere of it in water has no strong, clear peak between 0.5 and 5 eV, but rises to 68 μm² per μm³ by 5 eV. The sphere's plasmon needs ε₁ near −3.5 and a small ε₂.", "From 2.52 eV to 4.25 eV, ε₁ is negative for one polarisation and positive for another, and that is the widest of several such stretches. But to count as hyperbolic it has to be larger in size than ε₂ in both, and no such range is 0.05 eV wide. Within that stretch it comes nearest at 3.07 eV, where ε is 4.1 + 15i along a, −4.3 + 16i along b and 0.57 + 12i along c."]}, "run_times": {"this_property": ["r²SCAN single point with independent-particle optics (7 atoms, 384 k-points, 192-point k-mesh for the optics, 158 bands, k·p interpolation between the k-points): 4.2 min on 4 vCPUs (Intel Xeon)."]}}